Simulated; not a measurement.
{"formula": "Ag2O", "space_group": "Ibam", "property": "orbital make-up of the electronic states", "method": {"name": "r²SCAN, with Löwdin's projections of the states", "program": "our DFT code", "known_error": "In our tests on 61 crystals, our DFT code and VASP agreed within 0.05 eV on a centre and 1 point on a share nine times in ten, but another choice of orbitals often changes a share by 10 to 60% of itself, and typically moves a centre by 0.1 eV, or by 0.3 for an early metal's d and 0.7 for a metal's p."}, "notes": ["Our DFT code projects the states on free atoms' orbitals, made orthogonal by Löwdin's method, and our own script averages over energy, so counts and shares are approximate.", "A shell's centre is the mean energy of the middle 80% of its filled states, over all its element's atoms, and its marks are the means around their 10% and 90% points. Its count includes its share of the bonds, so a formally empty shell has one too.", "What a shell has below the lowest energy that is counted, as in the 2s bands of N, O and F, is left out, so its count can be short.", "Energies are from the valence-band top, and states are counted down to −12 eV. A shell may have gaps between its marks, so its centre is a mean and needn't be a level. Weight in a distant band can pull a mark far out, and the centre too.", "The shares of the highest filled and the lowest empty state are means over any states that are degenerate with them. Those within 0.3 eV can differ, since a flatter band nearby can outweigh that state.", "The remaining notes are on the crystal's structure and ground state.", "r²SCAN puts Cu's and Ag's filled d levels too high, so such a compound's gap is typically 0.8 to 1.5 eV too narrow, and can close."], "caution": "Some of these results are doubtful; see the notes after them.", "values": {"filled_shells": {"Ag 4d": {"electrons_per_atom": 9.7, "centre_eV": -3.31, "lower_mark_eV": -5.1, "upper_mark_eV": -1.6}, "O 2p": {"electrons_per_atom": 5.1, "centre_eV": -3.79, "lower_mark_eV": -6.1, "upper_mark_eV": -0.7}}, "shares_within_0.3_eV_of_the_valence_band_top_percent": {"Ag 4d": 48, "O 2p": 41, "the rest": 11}, "shares_within_0.3_eV_of_the_conduction_band_bottom_percent": {"Ag 4d": 38, "O 2p": 22, "the rest": 40}, "shares_of_the_highest_filled_state_percent": {"Ag 4d": 50, "O 2p": 43, "the rest": 7}, "shares_of_the_lowest_empty_state_percent": {"Ag 4d": 44, "O 2p": 22, "the rest": 34}}, "structure": {"cell": {"a": 6.641, "b": 9.551, "c": 6.255}, "sites": [["Ag", "4a", 0, 0, 0.25], ["Ag", "4d", 0.5, 0, 0], ["Ag", "8e", 0.25, 0.25, 0.25], ["O", "8j", 0.2241, 0.1057, 0]], "relaxed_in": "r²SCAN", "starting_structure": "a calculated one from the Materials Project"}, "ground_state": {"method": "r²SCAN", "program": "our DFT code", "energy_above_hull_meV_per_atom": 16, "magnetic_order": "none"}, "notes_on_the_results": {"notes": ["The rest of the states lies in shells that aren't named, such as most elements' outer s, or in no orbital, as between the atoms. At the conduction-band bottom it is so large that the named shells are a poor description. Most metals' empty p shells aren't projected on, so their neighbours' counts and shares take in part of that weight.", "The remaining notes are on the crystal's structure and ground state.", "The crystal lies 16 meV per atom above another structure of this formula, a measured one (COD 1010486) in space group Pn-3m."]}, "run_times": {"this_property": ["Our DFT code, r²SCAN single point with density of states (12 atoms, 6×6×6 k-mesh, 11×11×11 k-mesh for the density of states): 40 s on 16 vCPUs (Intel Xeon)."]}}